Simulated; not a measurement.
{"series": "Pairs of H in oxygen vacancies in amorphous In–Ga–Zn oxide (In:Ga:Zn = 1:3:6)", "what_changes": "the site, named by the metals about the O that was taken out", "about": "These values are gathered from the members' own records, and the series may have further members that aren't given here. A pair of members is compared in the methods that have both. The methods disagree on it if two put it in opposite orders, each by more than any stated margin, and it's otherwise too close to tell if one is within that margin. Signs are counted likewise. A percentage is null where the mean size is within the margin. Agreement between methods doesn't show that they're right.", "quantities": [{"quantity": "the level (+2/0) from the conduction edge, in eV", "methods_and_checks": ["Plane-wave PAW DFT, in periodic amorphous cells of about 72 metal atoms that a learned potential quenched and r²SCAN relaxed. r²SCAN found the structures, and the hybrids are single points there. DD-PBE0 has 1/ε∞ of exact exchange, and HISS is a double range-separated hybrid. \"HSE06, relaxed\" is no single point, but has each structure converged again in HSE06. At each charge DFT relaxed starting structures about the site, and for a full shell that stayed there a learned potential proposed more. The lowest form at the site was taken, which needn't be the lowest in the cell. Where hops were searched, it then settled, step by step, into any lower minimum that it reaches with its electrons kept, either over less than 0.2 eV or, if that minimum is no hop away, by a way no higher than its lowest hop. Values are for the settled form unless they say otherwise. At charge 0 only forms with both H on metals were searched, and others may lie lower. At +2, which was searched less widely, the pair is H₂, or one H on metal with a hydroxyl near it. A formation energy has the Fermi level at the conduction edge, counts O from ½O₂ and H from ½H₂ at rest, and has Kumagai and Oba's correction for a charge's images. A level (q/q′) is the Fermi level at which those charges tie. Levels are counted from the same method's conduction edge in the perfect cell, with its atoms at rest, so a negative one is in the gap and a positive one in the band. A site that has no such form, as one that traps nothing, has no value. From each method's conduction edge, 29 levels lay on average 0.57 eV higher in r²SCAN than in the RPA with G₀W₀'s edge, and 0.40 higher in HSE06 (19 and 14% of G₀W₀'s gap). DD-PBE0's and HISS's differed from the RPA's by 2 and 5% of it (root mean squares), though their gaps are 17% wider. In a larger sample r²SCAN's offset from the RPA was about 60% greater in Ga₂O₃ than in In-rich films, and HSE06's 35% (from seven and eight levels), so both probably understate a fall in levels with Ga. Shallow forms may ionise in a larger cell, and are commonest in films with little Ga. We found no measured thermodynamic level or formation energy of this defect in an amorphous film, so those and their trends with composition are unchecked. HSE06's gap of amorphous InGaZnO₄ is 21% under measured ones, and DD-PBE0's and HISS's are 8 to 9% over."], "members": [{"member": "cell 1, site 139 (InGaZn)", "r²SCAN": 0.23, "HSE06": -0.01, "DD-PBE0": -0.47, "HISS": -0.4, "HSE06, relaxed": -0.04}, {"member": "cell 2, site 80 (InGaZn2)", "r²SCAN": 0.54, "HSE06": 0.31, "DD-PBE0": -0.16, "HISS": -0.11, "HSE06, relaxed": 0.29}, {"member": "cell 3, site 120 (GaZn3)", "r²SCAN": 0.52, "HSE06": 0.31, "DD-PBE0": -0.15, "HISS": -0.09}, {"member": "cell 4, site 70 (GaZn3)", "note": "Its defect led to a lower form of the cell.", "r²SCAN": 0.4, "HSE06": 0.22, "DD-PBE0": -0.24, "HISS": -0.16, "HSE06, relaxed": 0.19}, {"member": "cell 5, site 106 (GaZn3)", "r²SCAN": 0.55, "HSE06": 0.32, "DD-PBE0": -0.13, "HISS": -0.05, "HSE06, relaxed": 0.3}, {"member": "cell 6, site 96 (In3Zn)", "r²SCAN": 0.55, "HSE06": 0.33, "DD-PBE0": -0.13, "HISS": -0.06, "HSE06, relaxed": 0.3}, {"member": "cell 7, site 91 (Zn4)", "r²SCAN": 0.34, "HSE06": 0.1, "DD-PBE0": -0.35, "HISS": -0.25, "HSE06, relaxed": 0.08}, {"member": "cell 8, site 103 (Ga2Zn)", "r²SCAN": 0.73, "HSE06": 0.5, "DD-PBE0": 0.04, "HISS": 0.1, "HSE06, relaxed": 0.48}], "agreement": {"margin": 0.05, "all methods": {"on_each_member's_sign": {"agree": 0, "disagree": 7, "too_close_to_tell": 1}, "on_each_pair's_order": {"agree": 21, "disagree": 0, "too_close_to_tell": 7}}, "HSE06 against r²SCAN": {"on_each_member's_sign": {"agree": 7, "disagree": 0, "too_close_to_tell": 1}, "on_each_pair's_order": {"agree": 22, "disagree": 0, "too_close_to_tell": 6}, "mean_difference": -0.223, "mean_absolute_difference_as_percent_of_the_mean_size": 46.1, "mean_absolute_difference_in_changes_between_members_as_percent_of_their_mean_size": 12.0}, "DD-PBE0 against r²SCAN": {"on_each_member's_sign": {"agree": 0, "disagree": 7, "too_close_to_tell": 1}, "on_each_pair's_order": {"agree": 22, "disagree": 0, "too_close_to_tell": 6}, "mean_difference": -0.681, "mean_absolute_difference_as_percent_of_the_mean_size": 141.2, "mean_absolute_difference_in_changes_between_members_as_percent_of_their_mean_size": 12.2}, "HISS against r²SCAN": {"on_each_member's_sign": {"agree": 1, "disagree": 6, "too_close_to_tell": 1}, "on_each_pair's_order": {"agree": 21, "disagree": 0, "too_close_to_tell": 7}, "mean_difference": -0.61, "mean_absolute_difference_as_percent_of_the_mean_size": 126.4, "mean_absolute_difference_in_changes_between_members_as_percent_of_their_mean_size": 18.3}, "HSE06, relaxed against r²SCAN": {"on_each_member's_sign": {"agree": 6, "disagree": 0, "too_close_to_tell": 1}, "on_each_pair's_order": {"agree": 18, "disagree": 0, "too_close_to_tell": 3}, "mean_difference": -0.249, "mean_absolute_difference_as_percent_of_the_mean_size": 52.1, "mean_absolute_difference_in_changes_between_members_as_percent_of_their_mean_size": 9.7}}}, {"quantity": "the level (+2/0) from the conduction edge once each charge has made the most downhill of its lowest few hops, if any, in eV", "methods_and_checks": ["Plane-wave PAW DFT, in periodic amorphous cells of about 72 metal atoms that a learned potential quenched and r²SCAN relaxed. r²SCAN found the structures, and the hybrids are single points there. DD-PBE0 has 1/ε∞ of exact exchange, and HISS is a double range-separated hybrid. \"HSE06, relaxed\" is no single point, but has each structure converged again in HSE06. At each charge DFT relaxed starting structures about the site, and for a full shell that stayed there a learned potential proposed more. The lowest form at the site was taken, which needn't be the lowest in the cell. Where hops were searched, it then settled, step by step, into any lower minimum that it reaches with its electrons kept, either over less than 0.2 eV or, if that minimum is no hop away, by a way no higher than its lowest hop. Values are for the settled form unless they say otherwise. At charge 0 only forms with both H on metals were searched, and others may lie lower. At +2, which was searched less widely, the pair is H₂, or one H on metal with a hydroxyl near it. A formation energy has the Fermi level at the conduction edge, counts O from ½O₂ and H from ½H₂ at rest, and has Kumagai and Oba's correction for a charge's images. A level (q/q′) is the Fermi level at which those charges tie. Levels are counted from the same method's conduction edge in the perfect cell, with its atoms at rest, so a negative one is in the gap and a positive one in the band. A site that has no such form, as one that traps nothing, has no value. From each method's conduction edge, 29 levels lay on average 0.57 eV higher in r²SCAN than in the RPA with G₀W₀'s edge, and 0.40 higher in HSE06 (19 and 14% of G₀W₀'s gap). DD-PBE0's and HISS's differed from the RPA's by 2 and 5% of it (root mean squares), though their gaps are 17% wider. In a larger sample r²SCAN's offset from the RPA was about 60% greater in Ga₂O₃ than in In-rich films, and HSE06's 35% (from seven and eight levels), so both probably understate a fall in levels with Ga. Shallow forms may ionise in a larger cell, and are commonest in films with little Ga. We found no measured thermodynamic level or formation energy of this defect in an amorphous film, so those and their trends with composition are unchecked. HSE06's gap of amorphous InGaZnO₄ is 21% under measured ones, and DD-PBE0's and HISS's are 8 to 9% over."], "members": [{"member": "cell 1, site 139 (InGaZn)", "r²SCAN": 0.23, "HSE06": -0.01, "DD-PBE0": -0.47, "HISS": -0.4, "HSE06, relaxed": -0.04}, {"member": "cell 2, site 80 (InGaZn2)", "r²SCAN": 0.29, "HSE06": 0.0, "DD-PBE0": -0.46, "HISS": -0.42, "HSE06, relaxed": -0.01}, {"member": "cell 3, site 120 (GaZn3)", "r²SCAN": 0.52, "HSE06": 0.31, "DD-PBE0": -0.15, "HISS": -0.09}, {"member": "cell 4, site 70 (GaZn3)", "note": "Its defect led to a lower form of the cell.", "r²SCAN": 0.4, "HSE06": 0.22, "DD-PBE0": -0.24, "HISS": -0.16, "HSE06, relaxed": 0.19}, {"member": "cell 5, site 106 (GaZn3)", "r²SCAN": 0.55, "HSE06": 0.32, "DD-PBE0": -0.13, "HISS": -0.05, "HSE06, relaxed": 0.3}, {"member": "cell 6, site 96 (In3Zn)", "r²SCAN": 0.55, "HSE06": 0.33, "DD-PBE0": -0.13, "HISS": -0.06, "HSE06, relaxed": 0.3}, {"member": "cell 7, site 91 (Zn4)", "r²SCAN": 0.34, "HSE06": 0.1, "DD-PBE0": -0.35, "HISS": -0.25, "HSE06, relaxed": 0.08}, {"member": "cell 8, site 103 (Ga2Zn)", "r²SCAN": 0.45, "HSE06": 0.25, "DD-PBE0": -0.19, "HISS": -0.08, "HSE06, relaxed": 0.23}], "agreement": {"margin": 0.05, "all methods": {"on_each_member's_sign": {"agree": 0, "disagree": 8}, "on_each_pair's_order": {"agree": 19, "disagree": 0, "too_close_to_tell": 9}}, "HSE06 against r²SCAN": {"on_each_member's_sign": {"agree": 6, "disagree": 0, "too_close_to_tell": 2}, "on_each_pair's_order": {"agree": 22, "disagree": 0, "too_close_to_tell": 6}, "mean_difference": -0.226, "mean_absolute_difference_as_percent_of_the_mean_size": 54.4, "mean_absolute_difference_in_changes_between_members_as_percent_of_their_mean_size": 25.9}, "DD-PBE0 against r²SCAN": {"on_each_member's_sign": {"agree": 0, "disagree": 8}, "on_each_pair's_order": {"agree": 21, "disagree": 0, "too_close_to_tell": 7}, "mean_difference": -0.681, "mean_absolute_difference_as_percent_of_the_mean_size": 163.7, "mean_absolute_difference_in_changes_between_members_as_percent_of_their_mean_size": 27.4}, "HISS against r²SCAN": {"on_each_member's_sign": {"agree": 0, "disagree": 7, "too_close_to_tell": 1}, "on_each_pair's_order": {"agree": 19, "disagree": 0, "too_close_to_tell": 9}, "mean_difference": -0.605, "mean_absolute_difference_as_percent_of_the_mean_size": 145.3, "mean_absolute_difference_in_changes_between_members_as_percent_of_their_mean_size": 40.7}, "HSE06, relaxed against r²SCAN": {"on_each_member's_sign": {"agree": 5, "disagree": 0, "too_close_to_tell": 2}, "on_each_pair's_order": {"agree": 17, "disagree": 0, "too_close_to_tell": 4}, "mean_difference": -0.251, "mean_absolute_difference_as_percent_of_the_mean_size": 62.6, "mean_absolute_difference_in_changes_between_members_as_percent_of_their_mean_size": 23.9}}}, {"quantity": "the formation energy at charge +2, in eV", "methods_and_checks": ["Plane-wave PAW DFT, in periodic amorphous cells of about 72 metal atoms that a learned potential quenched and r²SCAN relaxed. r²SCAN found the structures, and the hybrids are single points there. DD-PBE0 has 1/ε∞ of exact exchange, and HISS is a double range-separated hybrid. \"HSE06, relaxed\" is no single point, but has each structure converged again in HSE06. At each charge DFT relaxed starting structures about the site, and for a full shell that stayed there a learned potential proposed more. The lowest form at the site was taken, which needn't be the lowest in the cell. Where hops were searched, it then settled, step by step, into any lower minimum that it reaches with its electrons kept, either over less than 0.2 eV or, if that minimum is no hop away, by a way no higher than its lowest hop. Values are for the settled form unless they say otherwise. At charge 0 only forms with both H on metals were searched, and others may lie lower. At +2, which was searched less widely, the pair is H₂, or one H on metal with a hydroxyl near it. A formation energy has the Fermi level at the conduction edge, counts O from ½O₂ and H from ½H₂ at rest, and has Kumagai and Oba's correction for a charge's images. A level (q/q′) is the Fermi level at which those charges tie. Levels are counted from the same method's conduction edge in the perfect cell, with its atoms at rest, so a negative one is in the gap and a positive one in the band. A site that has no such form, as one that traps nothing, has no value. From each method's conduction edge, 29 levels lay on average 0.57 eV higher in r²SCAN than in the RPA with G₀W₀'s edge, and 0.40 higher in HSE06 (19 and 14% of G₀W₀'s gap). DD-PBE0's and HISS's differed from the RPA's by 2 and 5% of it (root mean squares), though their gaps are 17% wider. In a larger sample r²SCAN's offset from the RPA was about 60% greater in Ga₂O₃ than in In-rich films, and HSE06's 35% (from seven and eight levels), so both probably understate a fall in levels with Ga. Shallow forms may ionise in a larger cell, and are commonest in films with little Ga. We found no measured thermodynamic level or formation energy of this defect in an amorphous film, so those and their trends with composition are unchecked. HSE06's gap of amorphous InGaZnO₄ is 21% under measured ones, and DD-PBE0's and HISS's are 8 to 9% over."], "members": [{"member": "cell 1, site 139 (InGaZn)", "r²SCAN": 2.9, "HSE06": 3.21, "DD-PBE0": 4.1, "HISS": 4.0, "HSE06, relaxed": 3.26}, {"member": "cell 2, site 80 (InGaZn2)", "r²SCAN": 2.96, "HSE06": 3.26, "DD-PBE0": 4.18, "HISS": 4.22, "HSE06, relaxed": 3.28}, {"member": "cell 3, site 120 (GaZn3)", "r²SCAN": 2.68, "HSE06": 3.03, "DD-PBE0": 3.95, "HISS": 3.94}, {"member": "cell 4, site 70 (GaZn3)", "note": "Its defect led to a lower form of the cell.", "r²SCAN": 2.79, "HSE06": 3.08, "DD-PBE0": 4.0, "HISS": 4.0, "HSE06, relaxed": 3.12}, {"member": "cell 5, site 106 (GaZn3)", "r²SCAN": 2.88, "HSE06": 3.23, "DD-PBE0": 4.15, "HISS": 4.15, "HSE06, relaxed": 3.26}, {"member": "cell 6, site 96 (In3Zn)", "r²SCAN": 2.62, "HSE06": 2.86, "DD-PBE0": 3.77, "HISS": 3.76, "HSE06, relaxed": 2.91}, {"member": "cell 7, site 91 (Zn4)", "r²SCAN": 2.84, "HSE06": 3.28, "DD-PBE0": 4.2, "HISS": 4.24, "HSE06, relaxed": 3.31}, {"member": "cell 8, site 103 (Ga2Zn)", "r²SCAN": 3.06, "HSE06": 3.46, "DD-PBE0": 4.4, "HISS": 4.45, "HSE06, relaxed": 3.49}], "agreement": {"margin": 0.05, "all methods": {"on_each_member's_sign": {"agree": 8, "disagree": 0}, "on_each_pair's_order": {"agree": 19, "disagree": 1, "too_close_to_tell": 8}}, "HSE06 against r²SCAN": {"on_each_member's_sign": {"agree": 8, "disagree": 0}, "on_each_pair's_order": {"agree": 20, "disagree": 1, "too_close_to_tell": 7}, "mean_difference": 0.335, "mean_absolute_difference_as_percent_of_the_mean_size": 11.8, "mean_absolute_difference_in_changes_between_members_as_percent_of_their_mean_size": 44.1}, "DD-PBE0 against r²SCAN": {"on_each_member's_sign": {"agree": 8, "disagree": 0}, "on_each_pair's_order": {"agree": 21, "disagree": 1, "too_close_to_tell": 6}, "mean_difference": 1.25, "mean_absolute_difference_as_percent_of_the_mean_size": 44.1, "mean_absolute_difference_in_changes_between_members_as_percent_of_their_mean_size": 49.5}, "HISS against r²SCAN": {"on_each_member's_sign": {"agree": 8, "disagree": 0}, "on_each_pair's_order": {"agree": 22, "disagree": 1, "too_close_to_tell": 5}, "mean_difference": 1.25, "mean_absolute_difference_as_percent_of_the_mean_size": 44.1, "mean_absolute_difference_in_changes_between_members_as_percent_of_their_mean_size": 72.8}, "HSE06, relaxed against r²SCAN": {"on_each_member's_sign": {"agree": 7, "disagree": 0}, "on_each_pair's_order": {"agree": 14, "disagree": 0, "too_close_to_tell": 7}, "mean_difference": 0.369, "mean_absolute_difference_as_percent_of_the_mean_size": 12.9, "mean_absolute_difference_in_changes_between_members_as_percent_of_their_mean_size": 47.1}}}, {"quantity": "the formation energy at charge 0, in eV", "methods_and_checks": ["Plane-wave PAW DFT, in periodic amorphous cells of about 72 metal atoms that a learned potential quenched and r²SCAN relaxed. r²SCAN found the structures, and the hybrids are single points there. DD-PBE0 has 1/ε∞ of exact exchange, and HISS is a double range-separated hybrid. \"HSE06, relaxed\" is no single point, but has each structure converged again in HSE06. At each charge DFT relaxed starting structures about the site, and for a full shell that stayed there a learned potential proposed more. The lowest form at the site was taken, which needn't be the lowest in the cell. Where hops were searched, it then settled, step by step, into any lower minimum that it reaches with its electrons kept, either over less than 0.2 eV or, if that minimum is no hop away, by a way no higher than its lowest hop. Values are for the settled form unless they say otherwise. At charge 0 only forms with both H on metals were searched, and others may lie lower. At +2, which was searched less widely, the pair is H₂, or one H on metal with a hydroxyl near it. A formation energy has the Fermi level at the conduction edge, counts O from ½O₂ and H from ½H₂ at rest, and has Kumagai and Oba's correction for a charge's images. A level (q/q′) is the Fermi level at which those charges tie. Levels are counted from the same method's conduction edge in the perfect cell, with its atoms at rest, so a negative one is in the gap and a positive one in the band. A site that has no such form, as one that traps nothing, has no value. From each method's conduction edge, 29 levels lay on average 0.57 eV higher in r²SCAN than in the RPA with G₀W₀'s edge, and 0.40 higher in HSE06 (19 and 14% of G₀W₀'s gap). DD-PBE0's and HISS's differed from the RPA's by 2 and 5% of it (root mean squares), though their gaps are 17% wider. In a larger sample r²SCAN's offset from the RPA was about 60% greater in Ga₂O₃ than in In-rich films, and HSE06's 35% (from seven and eight levels), so both probably understate a fall in levels with Ga. Shallow forms may ionise in a larger cell, and are commonest in films with little Ga. We found no measured thermodynamic level or formation energy of this defect in an amorphous film, so those and their trends with composition are unchecked. HSE06's gap of amorphous InGaZnO₄ is 21% under measured ones, and DD-PBE0's and HISS's are 8 to 9% over."], "members": [{"member": "cell 1, site 139 (InGaZn)", "r²SCAN": 3.36, "HSE06": 3.19, "DD-PBE0": 3.15, "HISS": 3.21, "HSE06, relaxed": 3.18}, {"member": "cell 2, site 80 (InGaZn2)", "r²SCAN": 4.04, "HSE06": 3.87, "DD-PBE0": 3.87, "HISS": 4.0, "HSE06, relaxed": 3.86}, {"member": "cell 3, site 120 (GaZn3)", "r²SCAN": 3.72, "HSE06": 3.66, "DD-PBE0": 3.65, "HISS": 3.77, "HSE06, relaxed": 3.65}, {"member": "cell 4, site 70 (GaZn3)", "note": "Its defect led to a lower form of the cell.", "r²SCAN": 3.6, "HSE06": 3.51, "DD-PBE0": 3.52, "HISS": 3.67, "HSE06, relaxed": 3.5}, {"member": "cell 5, site 106 (GaZn3)", "r²SCAN": 3.98, "HSE06": 3.87, "DD-PBE0": 3.89, "HISS": 4.04, "HSE06, relaxed": 3.87}, {"member": "cell 6, site 96 (In3Zn)", "r²SCAN": 3.72, "HSE06": 3.52, "DD-PBE0": 3.52, "HISS": 3.64, "HSE06, relaxed": 3.52}, {"member": "cell 7, site 91 (Zn4)", "r²SCAN": 3.53, "HSE06": 3.48, "DD-PBE0": 3.5, "HISS": 3.74, "HSE06, relaxed": 3.47}, {"member": "cell 8, site 103 (Ga2Zn)", "r²SCAN": 4.52, "HSE06": 4.46, "DD-PBE0": 4.49, "HISS": 4.66, "HSE06, relaxed": 4.46}], "agreement": {"margin": 0.05, "all methods": {"on_each_member's_sign": {"agree": 8, "disagree": 0}, "on_each_pair's_order": {"agree": 22, "disagree": 2, "too_close_to_tell": 4}}, "HSE06 against r²SCAN": {"on_each_member's_sign": {"agree": 8, "disagree": 0}, "on_each_pair's_order": {"agree": 23, "disagree": 0, "too_close_to_tell": 5}, "mean_difference": -0.114, "mean_absolute_difference_as_percent_of_the_mean_size": 3.0, "mean_absolute_difference_in_changes_between_members_as_percent_of_their_mean_size": 16.5}, "DD-PBE0 against r²SCAN": {"on_each_member's_sign": {"agree": 8, "disagree": 0}, "on_each_pair's_order": {"agree": 23, "disagree": 0, "too_close_to_tell": 5}, "mean_difference": -0.11, "mean_absolute_difference_as_percent_of_the_mean_size": 2.9, "mean_absolute_difference_in_changes_between_members_as_percent_of_their_mean_size": 20.5}, "HISS against r²SCAN": {"on_each_member's_sign": {"agree": 8, "disagree": 0}, "on_each_pair's_order": {"agree": 22, "disagree": 2, "too_close_to_tell": 4}, "mean_difference": 0.0325, "mean_absolute_difference_as_percent_of_the_mean_size": 2.6, "mean_absolute_difference_in_changes_between_members_as_percent_of_their_mean_size": 33.5}, "HSE06, relaxed against r²SCAN": {"on_each_member's_sign": {"agree": 8, "disagree": 0}, "on_each_pair's_order": {"agree": 23, "disagree": 0, "too_close_to_tell": 5}, "mean_difference": -0.12, "mean_absolute_difference_as_percent_of_the_mean_size": 3.2, "mean_absolute_difference_in_changes_between_members_as_percent_of_their_mean_size": 16.3}}}, {"quantity": "the energy of filling the same site's vacancy from H₂, from charge 0 to 0, for each H and with electrons at the conduction edge, in eV", "methods_and_checks": ["Plane-wave PAW DFT, in periodic amorphous cells of about 72 metal atoms that a learned potential quenched and r²SCAN relaxed. r²SCAN found the structures, and the hybrids are single points there. DD-PBE0 has 1/ε∞ of exact exchange, and HISS is a double range-separated hybrid. \"HSE06, relaxed\" is no single point, but has each structure converged again in HSE06. At each charge DFT relaxed starting structures about the site, and for a full shell that stayed there a learned potential proposed more. The lowest form at the site was taken, which needn't be the lowest in the cell. Where hops were searched, it then settled, step by step, into any lower minimum that it reaches with its electrons kept, either over less than 0.2 eV or, if that minimum is no hop away, by a way no higher than its lowest hop. Values are for the settled form unless they say otherwise. At charge 0 only forms with both H on metals were searched, and others may lie lower. At +2, which was searched less widely, the pair is H₂, or one H on metal with a hydroxyl near it. A formation energy has the Fermi level at the conduction edge, counts O from ½O₂ and H from ½H₂ at rest, and has Kumagai and Oba's correction for a charge's images. A level (q/q′) is the Fermi level at which those charges tie. Levels are counted from the same method's conduction edge in the perfect cell, with its atoms at rest, so a negative one is in the gap and a positive one in the band. A site that has no such form, as one that traps nothing, has no value. From each method's conduction edge, 29 levels lay on average 0.57 eV higher in r²SCAN than in the RPA with G₀W₀'s edge, and 0.40 higher in HSE06 (19 and 14% of G₀W₀'s gap). DD-PBE0's and HISS's differed from the RPA's by 2 and 5% of it (root mean squares), though their gaps are 17% wider. In a larger sample r²SCAN's offset from the RPA was about 60% greater in Ga₂O₃ than in In-rich films, and HSE06's 35% (from seven and eight levels), so both probably understate a fall in levels with Ga. Shallow forms may ionise in a larger cell, and are commonest in films with little Ga. We found no measured thermodynamic level or formation energy of this defect in an amorphous film, so those and their trends with composition are unchecked. HSE06's gap of amorphous InGaZnO₄ is 21% under measured ones, and DD-PBE0's and HISS's are 8 to 9% over."], "members": [{"member": "cell 1, site 139 (InGaZn)", "r²SCAN": -0.3, "HSE06": -0.32, "DD-PBE0": -0.38, "HISS": -0.53, "HSE06, relaxed": -0.32}, {"member": "cell 2, site 80 (InGaZn2)", "r²SCAN": 0.09, "HSE06": 0.09, "DD-PBE0": 0.05, "HISS": -0.06, "HSE06, relaxed": 0.09}, {"member": "cell 3, site 120 (GaZn3)", "r²SCAN": -0.16, "HSE06": -0.12, "DD-PBE0": -0.17, "HISS": -0.3, "HSE06, relaxed": -0.12}, {"member": "cell 5, site 106 (GaZn3)", "r²SCAN": 0.18, "HSE06": 0.21, "DD-PBE0": 0.17, "HISS": 0.08, "HSE06, relaxed": 0.21}, {"member": "cell 6, site 96 (In3Zn)", "note": "The bare vacancy is shallow in r²SCAN.", "r²SCAN": 0.17, "HSE06": 0.19, "DD-PBE0": 0.14, "HISS": 0.01, "HSE06, relaxed": 0.19}, {"member": "cell 7, site 91 (Zn4)", "r²SCAN": -0.1, "HSE06": -0.06, "DD-PBE0": -0.09, "HISS": -0.14, "HSE06, relaxed": -0.06}, {"member": "cell 8, site 103 (Ga2Zn)", "r²SCAN": 0.38, "HSE06": 0.41, "DD-PBE0": 0.39, "HISS": 0.31, "HSE06, relaxed": 0.42}], "agreement": {"margin": 0.05, "all methods": {"on_each_member's_sign": {"agree": 5, "disagree": 1, "too_close_to_tell": 1}, "on_each_pair's_order": {"agree": 20, "disagree": 0, "too_close_to_tell": 1}}, "HSE06 against r²SCAN": {"on_each_member's_sign": {"agree": 7, "disagree": 0}, "on_each_pair's_order": {"agree": 20, "disagree": 0, "too_close_to_tell": 1}, "mean_difference": 0.02, "mean_absolute_difference_as_percent_of_the_mean_size": 13.0, "mean_absolute_difference_in_changes_between_members_as_percent_of_their_mean_size": 9.0}, "DD-PBE0 against r²SCAN": {"on_each_member's_sign": {"agree": 6, "disagree": 0, "too_close_to_tell": 1}, "on_each_pair's_order": {"agree": 20, "disagree": 0, "too_close_to_tell": 1}, "mean_difference": -0.0214, "mean_absolute_difference_as_percent_of_the_mean_size": 13.8, "mean_absolute_difference_in_changes_between_members_as_percent_of_their_mean_size": 13.0}, "HISS against r²SCAN": {"on_each_member's_sign": {"agree": 5, "disagree": 1, "too_close_to_tell": 1}, "on_each_pair's_order": {"agree": 20, "disagree": 0, "too_close_to_tell": 1}, "mean_difference": -0.127, "mean_absolute_difference_as_percent_of_the_mean_size": 64.5, "mean_absolute_difference_in_changes_between_members_as_percent_of_their_mean_size": 26.8}, "HSE06, relaxed against r²SCAN": {"on_each_member's_sign": {"agree": 7, "disagree": 0}, "on_each_pair's_order": {"agree": 20, "disagree": 0, "too_close_to_tell": 1}, "mean_difference": 0.0214, "mean_absolute_difference_as_percent_of_the_mean_size": 13.8, "mean_absolute_difference_in_changes_between_members_as_percent_of_their_mean_size": 9.4}}}, {"quantity": "the energy of filling the same site's vacancy from H₂, from charge +2 to 0, for each H and with electrons at the conduction edge, in eV", "methods_and_checks": ["Plane-wave PAW DFT, in periodic amorphous cells of about 72 metal atoms that a learned potential quenched and r²SCAN relaxed. r²SCAN found the structures, and the hybrids are single points there. DD-PBE0 has 1/ε∞ of exact exchange, and HISS is a double range-separated hybrid. \"HSE06, relaxed\" is no single point, but has each structure converged again in HSE06. At each charge DFT relaxed starting structures about the site, and for a full shell that stayed there a learned potential proposed more. The lowest form at the site was taken, which needn't be the lowest in the cell. Where hops were searched, it then settled, step by step, into any lower minimum that it reaches with its electrons kept, either over less than 0.2 eV or, if that minimum is no hop away, by a way no higher than its lowest hop. Values are for the settled form unless they say otherwise. At charge 0 only forms with both H on metals were searched, and others may lie lower. At +2, which was searched less widely, the pair is H₂, or one H on metal with a hydroxyl near it. A formation energy has the Fermi level at the conduction edge, counts O from ½O₂ and H from ½H₂ at rest, and has Kumagai and Oba's correction for a charge's images. A level (q/q′) is the Fermi level at which those charges tie. Levels are counted from the same method's conduction edge in the perfect cell, with its atoms at rest, so a negative one is in the gap and a positive one in the band. A site that has no such form, as one that traps nothing, has no value. From each method's conduction edge, 29 levels lay on average 0.57 eV higher in r²SCAN than in the RPA with G₀W₀'s edge, and 0.40 higher in HSE06 (19 and 14% of G₀W₀'s gap). DD-PBE0's and HISS's differed from the RPA's by 2 and 5% of it (root mean squares), though their gaps are 17% wider. In a larger sample r²SCAN's offset from the RPA was about 60% greater in Ga₂O₃ than in In-rich films, and HSE06's 35% (from seven and eight levels), so both probably understate a fall in levels with Ga. Shallow forms may ionise in a larger cell, and are commonest in films with little Ga. We found no measured thermodynamic level or formation energy of this defect in an amorphous film, so those and their trends with composition are unchecked. HSE06's gap of amorphous InGaZnO₄ is 21% under measured ones, and DD-PBE0's and HISS's are 8 to 9% over."], "members": [{"member": "cell 1, site 139 (InGaZn)", "r²SCAN": -0.11, "HSE06": -0.3, "DD-PBE0": -0.77, "HISS": -0.7, "HSE06, relaxed": -0.33}, {"member": "cell 2, site 80 (InGaZn2)", "r²SCAN": 0.29, "HSE06": 0.1, "DD-PBE0": -0.37, "HISS": -0.31, "HSE06, relaxed": 0.08}, {"member": "cell 3, site 120 (GaZn3)", "r²SCAN": -0.02, "HSE06": -0.21, "DD-PBE0": -0.69, "HISS": -0.65, "HSE06, relaxed": -0.23}, {"member": "cell 5, site 106 (GaZn3)", "r²SCAN": 0.13, "HSE06": -0.07, "DD-PBE0": -0.53, "HISS": -0.48, "HSE06, relaxed": -0.09}, {"member": "cell 6, site 96 (In3Zn)", "r²SCAN": 0.38, "HSE06": 0.17, "DD-PBE0": -0.28, "HISS": -0.14, "HSE06, relaxed": 0.15}, {"member": "cell 7, site 91 (Zn4)", "r²SCAN": -0.41, "HSE06": -0.64, "DD-PBE0": -1.11, "HISS": -1.03, "HSE06, relaxed": -0.66}, {"member": "cell 8, site 103 (Ga2Zn)", "r²SCAN": -0.02, "HSE06": -0.29, "DD-PBE0": -0.77, "HISS": -0.83, "HSE06, relaxed": -0.3}], "agreement": {"margin": 0.05, "all methods": {"on_each_member's_sign": {"agree": 2, "disagree": 3, "too_close_to_tell": 2}, "on_each_pair's_order": {"agree": 18, "disagree": 1, "too_close_to_tell": 2}}, "HSE06 against r²SCAN": {"on_each_member's_sign": {"agree": 4, "disagree": 1, "too_close_to_tell": 2}, "on_each_pair's_order": {"agree": 19, "disagree": 0, "too_close_to_tell": 2}, "mean_difference": -0.211, "mean_absolute_difference_as_percent_of_the_mean_size": 108.8, "mean_absolute_difference_in_changes_between_members_as_percent_of_their_mean_size": 10.2}, "DD-PBE0 against r²SCAN": {"on_each_member's_sign": {"agree": 2, "disagree": 3, "too_close_to_tell": 2}, "on_each_pair's_order": {"agree": 19, "disagree": 0, "too_close_to_tell": 2}, "mean_difference": -0.68, "mean_absolute_difference_as_percent_of_the_mean_size": 350.0, "mean_absolute_difference_in_changes_between_members_as_percent_of_their_mean_size": 10.8}, "HISS against r²SCAN": {"on_each_member's_sign": {"agree": 2, "disagree": 3, "too_close_to_tell": 2}, "on_each_pair's_order": {"agree": 18, "disagree": 1, "too_close_to_tell": 2}, "mean_difference": -0.626, "mean_absolute_difference_as_percent_of_the_mean_size": 322.1, "mean_absolute_difference_in_changes_between_members_as_percent_of_their_mean_size": 29.2}, "HSE06, relaxed against r²SCAN": {"on_each_member's_sign": {"agree": 4, "disagree": 1, "too_close_to_tell": 2}, "on_each_pair's_order": {"agree": 19, "disagree": 0, "too_close_to_tell": 2}, "mean_difference": -0.231, "mean_absolute_difference_as_percent_of_the_mean_size": 119.1, "mean_absolute_difference_in_changes_between_members_as_percent_of_their_mean_size": 9.0}}}, {"quantity": "the barrier of the lowest hop found at charge 0 (from two H on metals to one H on metal and a hydroxyl), in eV", "methods_and_checks": ["Plane-wave PAW DFT, in periodic amorphous cells of about 72 metal atoms that a learned potential quenched and r²SCAN relaxed. r²SCAN found the structures, and the hybrids are single points there. DD-PBE0 has 1/ε∞ of exact exchange, and HISS is a double range-separated hybrid. \"HSE06, relaxed\" is no single point, but has each structure converged again in HSE06. At each charge DFT relaxed starting structures about the site, and for a full shell that stayed there a learned potential proposed more. The lowest form at the site was taken, which needn't be the lowest in the cell. Where hops were searched, it then settled, step by step, into any lower minimum that it reaches with its electrons kept, either over less than 0.2 eV or, if that minimum is no hop away, by a way no higher than its lowest hop. Values are for the settled form unless they say otherwise. At charge 0 only forms with both H on metals were searched, and others may lie lower. At +2, which was searched less widely, the pair is H₂, or one H on metal with a hydroxyl near it. A hop moves an O or H by over 1.5 Å to another site, or changes what an H is bonded to. It keeps any trapped electrons at every minimum and saddle on its way, and in r²SCAN has a barrier back of at least 0.15 eV. Its barrier is r²SCAN's highest saddle over the start, with no zero-point energy or correction for images. Where it has several, those within 0.1 eV of that one were tested too, and some lower ones, as where its prefactor is large. Its rate adds the waiting time over any of them that lengthens the wait by a quarter or more in some method. An untested one may still be the slowest. A rate is along that one way, and counts no time in any minimum but the start. A hop's end may fall further. A single hop may be undone, so these aren't the activation energies of diffusion. A hop is a site's lowest of its sort in r²SCAN, even where the defect would sooner ionise. A site has no value where none of that sort was converged, and may have none where its search suggests a lower one, so those that have one needn't be typical. Nor has it one in a method in which the hop is shallow, with a filled level at its start or a counted saddle over the conduction edge or within 0.3 eV of it. Against the RPA at the same structures, 36 barriers of defects with H were on average 12% lower in r²SCAN, and 7 to 8% in HSE06 and DD-PBE0, while HISS's scattered by 12%. For 24 of bare vacancies, the root mean square difference was 5% in HSE06 and DD-PBE0, 10% in r²SCAN and 14% in HISS. Converged again in cells eight times as large, in r²SCAN at the lower cutoff, 61 barriers moved by 0.10 eV (root mean square; 12% of their mean), and most where the defect rearranges the film widely. Nine more had saddles whose filled level lay over r²SCAN's conduction edge or within 0.3 eV of it, and at least four of those ionised. Even with their electrons kept at the defect, the nine fell by 25% on average (17% in HSE06 at those structures), and two by over 75%. We found no measured barrier or rate that is known to be this defect's, so these values are unchecked. Models of films' anneals and transistors' drift that were built on like calculations have missed their tests against measurements."], "members": [{"member": "cell 1, site 139 (InGaZn)", "HSE06": 1.07, "DD-PBE0": 1.12, "HISS": 1.27, "HSE06, relaxed": 1.06}, {"member": "cell 2, site 80 (InGaZn2)", "r²SCAN": 0.72, "HSE06": 0.72, "DD-PBE0": 0.72, "HISS": 0.71, "HSE06, relaxed": 0.72}, {"member": "cell 3, site 120 (GaZn3)", "r²SCAN": 0.9, "HSE06": 0.95, "DD-PBE0": 1.02, "HISS": 1.23, "HSE06, relaxed": 0.96}, {"member": "cell 4, site 70 (GaZn3)", "note": "Its defect led to a lower form of the cell.", "r²SCAN": 0.77, "HSE06": 0.76, "DD-PBE0": 0.79, "HISS": 0.92, "HSE06, relaxed": 0.76}, {"member": "cell 5, site 106 (GaZn3)", "r²SCAN": 1.36, "HSE06": 1.44, "DD-PBE0": 1.51, "HISS": 1.71, "HSE06, relaxed": 1.44}, {"member": "cell 6, site 96 (In3Zn)", "r²SCAN": 1.32, "HSE06": 1.35, "DD-PBE0": 1.42, "HISS": 1.63, "HSE06, relaxed": 1.35}, {"member": "cell 7, site 91 (Zn4)", "r²SCAN": 1.37, "HSE06": 1.46, "DD-PBE0": 1.52, "HISS": 1.69, "HSE06, relaxed": 1.46}, {"member": "cell 8, site 103 (Ga2Zn)", "r²SCAN": 1.71, "HSE06": 1.8, "DD-PBE0": 1.87, "HISS": 2.1, "HSE06, relaxed": 1.8}], "agreement": {"margin": 0.05, "all methods": {"on_each_member's_sign": {"agree": 8, "disagree": 0}, "on_each_pair's_order": {"agree": 23, "disagree": 0, "too_close_to_tell": 5}}, "DD-PBE0 against HSE06": {"on_each_member's_sign": {"agree": 8, "disagree": 0}, "on_each_pair's_order": {"agree": 26, "disagree": 0, "too_close_to_tell": 2}, "mean_difference": 0.0525, "mean_absolute_difference_as_percent_of_the_mean_size": 4.4, "mean_absolute_difference_in_changes_between_members_as_percent_of_their_mean_size": 5.9}, "HISS against HSE06": {"on_each_member's_sign": {"agree": 8, "disagree": 0}, "on_each_pair's_order": {"agree": 25, "disagree": 0, "too_close_to_tell": 3}, "mean_difference": 0.214, "mean_absolute_difference_as_percent_of_the_mean_size": 18.1, "mean_absolute_difference_in_changes_between_members_as_percent_of_their_mean_size": 23.8}, "HSE06, relaxed against HSE06": {"on_each_member's_sign": {"agree": 8, "disagree": 0}, "on_each_pair's_order": {"agree": 26, "disagree": 0, "too_close_to_tell": 2}, "mean_difference": 0.0, "mean_absolute_difference_as_percent_of_the_mean_size": 0.2, "mean_absolute_difference_in_changes_between_members_as_percent_of_their_mean_size": 1.1}, "r²SCAN against HSE06": {"on_each_member's_sign": {"agree": 7, "disagree": 0}, "on_each_pair's_order": {"agree": 17, "disagree": 0, "too_close_to_tell": 4}, "mean_difference": -0.0471, "mean_absolute_difference_as_percent_of_the_mean_size": 4.1, "mean_absolute_difference_in_changes_between_members_as_percent_of_their_mean_size": 10.3}}}, {"quantity": "the barrier of the lowest hop found at charge 0 (H moves among the metals), in eV", "methods_and_checks": ["Plane-wave PAW DFT, in periodic amorphous cells of about 72 metal atoms that a learned potential quenched and r²SCAN relaxed. r²SCAN found the structures, and the hybrids are single points there. DD-PBE0 has 1/ε∞ of exact exchange, and HISS is a double range-separated hybrid. \"HSE06, relaxed\" is no single point, but has each structure converged again in HSE06. At each charge DFT relaxed starting structures about the site, and for a full shell that stayed there a learned potential proposed more. The lowest form at the site was taken, which needn't be the lowest in the cell. Where hops were searched, it then settled, step by step, into any lower minimum that it reaches with its electrons kept, either over less than 0.2 eV or, if that minimum is no hop away, by a way no higher than its lowest hop. Values are for the settled form unless they say otherwise. At charge 0 only forms with both H on metals were searched, and others may lie lower. At +2, which was searched less widely, the pair is H₂, or one H on metal with a hydroxyl near it. A hop moves an O or H by over 1.5 Å to another site, or changes what an H is bonded to. It keeps any trapped electrons at every minimum and saddle on its way, and in r²SCAN has a barrier back of at least 0.15 eV. Its barrier is r²SCAN's highest saddle over the start, with no zero-point energy or correction for images. Where it has several, those within 0.1 eV of that one were tested too, and some lower ones, as where its prefactor is large. Its rate adds the waiting time over any of them that lengthens the wait by a quarter or more in some method. An untested one may still be the slowest. A rate is along that one way, and counts no time in any minimum but the start. A hop's end may fall further. A single hop may be undone, so these aren't the activation energies of diffusion. A hop is a site's lowest of its sort in r²SCAN, even where the defect would sooner ionise. A site has no value where none of that sort was converged, and may have none where its search suggests a lower one, so those that have one needn't be typical. Nor has it one in a method in which the hop is shallow, with a filled level at its start or a counted saddle over the conduction edge or within 0.3 eV of it. Against the RPA at the same structures, 36 barriers of defects with H were on average 12% lower in r²SCAN, and 7 to 8% in HSE06 and DD-PBE0, while HISS's scattered by 12%. For 24 of bare vacancies, the root mean square difference was 5% in HSE06 and DD-PBE0, 10% in r²SCAN and 14% in HISS. Converged again in cells eight times as large, in r²SCAN at the lower cutoff, 61 barriers moved by 0.10 eV (root mean square; 12% of their mean), and most where the defect rearranges the film widely. Nine more had saddles whose filled level lay over r²SCAN's conduction edge or within 0.3 eV of it, and at least four of those ionised. Even with their electrons kept at the defect, the nine fell by 25% on average (17% in HSE06 at those structures), and two by over 75%. We found no measured barrier or rate that is known to be this defect's, so these values are unchecked. Models of films' anneals and transistors' drift that were built on like calculations have missed their tests against measurements."], "members": [{"member": "cell 1, site 139 (InGaZn)", "r²SCAN": 1.02, "HSE06": 1.21, "DD-PBE0": 1.26, "HISS": 1.36, "HSE06, relaxed": 1.19}, {"member": "cell 2, site 80 (InGaZn2)", "r²SCAN": 0.53, "HSE06": 0.59, "DD-PBE0": 0.61, "HISS": 0.68, "HSE06, relaxed": 0.6}, {"member": "cell 3, site 120 (GaZn3)", "r²SCAN": 0.7, "HSE06": 0.75, "DD-PBE0": 0.79, "HISS": 0.85, "HSE06, relaxed": 0.75}, {"member": "cell 4, site 70 (GaZn3)", "note": "Its defect led to a lower form of the cell.", "r²SCAN": 1.27, "HSE06": 1.26, "DD-PBE0": 1.27, "HISS": 1.34, "HSE06, relaxed": 1.26}, {"member": "cell 5, site 106 (GaZn3)", "r²SCAN": 0.66, "HSE06": 0.69, "DD-PBE0": 0.71, "HISS": 0.71, "HSE06, relaxed": 0.69}, {"member": "cell 6, site 96 (In3Zn)", "r²SCAN": 0.59, "HSE06": 0.58, "DD-PBE0": 0.59, "HISS": 0.68, "HSE06, relaxed": 0.58}, {"member": "cell 7, site 91 (Zn4)", "r²SCAN": 0.84, "HSE06": 0.86, "DD-PBE0": 0.85, "HISS": 0.83, "HSE06, relaxed": 0.86}, {"member": "cell 8, site 103 (Ga2Zn)", "r²SCAN": 0.42, "HSE06": 0.43, "DD-PBE0": 0.44, "HISS": 0.55, "HSE06, relaxed": 0.43}], "agreement": {"margin": 0.05, "all methods": {"on_each_member's_sign": {"agree": 8, "disagree": 0}, "on_each_pair's_order": {"agree": 22, "disagree": 0, "too_close_to_tell": 6}}, "HSE06 against r²SCAN": {"on_each_member's_sign": {"agree": 8, "disagree": 0}, "on_each_pair's_order": {"agree": 25, "disagree": 0, "too_close_to_tell": 3}, "mean_difference": 0.0425, "mean_absolute_difference_as_percent_of_the_mean_size": 6.3, "mean_absolute_difference_in_changes_between_members_as_percent_of_their_mean_size": 20.5}, "DD-PBE0 against r²SCAN": {"on_each_member's_sign": {"agree": 8, "disagree": 0}, "on_each_pair's_order": {"agree": 25, "disagree": 0, "too_close_to_tell": 3}, "mean_difference": 0.0612, "mean_absolute_difference_as_percent_of_the_mean_size": 8.1, "mean_absolute_difference_in_changes_between_members_as_percent_of_their_mean_size": 25.8}, "HISS against r²SCAN": {"on_each_member's_sign": {"agree": 8, "disagree": 0}, "on_each_pair's_order": {"agree": 22, "disagree": 0, "too_close_to_tell": 6}, "mean_difference": 0.121, "mean_absolute_difference_as_percent_of_the_mean_size": 16.4, "mean_absolute_difference_in_changes_between_members_as_percent_of_their_mean_size": 35.1}, "HSE06, relaxed against r²SCAN": {"on_each_member's_sign": {"agree": 8, "disagree": 0}, "on_each_pair's_order": {"agree": 26, "disagree": 0, "too_close_to_tell": 2}, "mean_difference": 0.0412, "mean_absolute_difference_as_percent_of_the_mean_size": 6.1, "mean_absolute_difference_in_changes_between_members_as_percent_of_their_mean_size": 19.5}}}, {"quantity": "the barrier of the lowest hop found at charge 0 (from two H on metals to H₂), in eV", "methods_and_checks": ["Plane-wave PAW DFT, in periodic amorphous cells of about 72 metal atoms that a learned potential quenched and r²SCAN relaxed. r²SCAN found the structures, and the hybrids are single points there. DD-PBE0 has 1/ε∞ of exact exchange, and HISS is a double range-separated hybrid. \"HSE06, relaxed\" is no single point, but has each structure converged again in HSE06. At each charge DFT relaxed starting structures about the site, and for a full shell that stayed there a learned potential proposed more. The lowest form at the site was taken, which needn't be the lowest in the cell. Where hops were searched, it then settled, step by step, into any lower minimum that it reaches with its electrons kept, either over less than 0.2 eV or, if that minimum is no hop away, by a way no higher than its lowest hop. Values are for the settled form unless they say otherwise. At charge 0 only forms with both H on metals were searched, and others may lie lower. At +2, which was searched less widely, the pair is H₂, or one H on metal with a hydroxyl near it. A hop moves an O or H by over 1.5 Å to another site, or changes what an H is bonded to. It keeps any trapped electrons at every minimum and saddle on its way, and in r²SCAN has a barrier back of at least 0.15 eV. Its barrier is r²SCAN's highest saddle over the start, with no zero-point energy or correction for images. Where it has several, those within 0.1 eV of that one were tested too, and some lower ones, as where its prefactor is large. Its rate adds the waiting time over any of them that lengthens the wait by a quarter or more in some method. An untested one may still be the slowest. A rate is along that one way, and counts no time in any minimum but the start. A hop's end may fall further. A single hop may be undone, so these aren't the activation energies of diffusion. A hop is a site's lowest of its sort in r²SCAN, even where the defect would sooner ionise. A site has no value where none of that sort was converged, and may have none where its search suggests a lower one, so those that have one needn't be typical. Nor has it one in a method in which the hop is shallow, with a filled level at its start or a counted saddle over the conduction edge or within 0.3 eV of it. Against the RPA at the same structures, 36 barriers of defects with H were on average 12% lower in r²SCAN, and 7 to 8% in HSE06 and DD-PBE0, while HISS's scattered by 12%. For 24 of bare vacancies, the root mean square difference was 5% in HSE06 and DD-PBE0, 10% in r²SCAN and 14% in HISS. Converged again in cells eight times as large, in r²SCAN at the lower cutoff, 61 barriers moved by 0.10 eV (root mean square; 12% of their mean), and most where the defect rearranges the film widely. Nine more had saddles whose filled level lay over r²SCAN's conduction edge or within 0.3 eV of it, and at least four of those ionised. Even with their electrons kept at the defect, the nine fell by 25% on average (17% in HSE06 at those structures), and two by over 75%. We found no measured barrier or rate that is known to be this defect's, so these values are unchecked. Models of films' anneals and transistors' drift that were built on like calculations have missed their tests against measurements."], "members": [{"member": "cell 1, site 139 (InGaZn)", "HSE06": 1.81, "DD-PBE0": 1.9, "HISS": 2.12, "HSE06, relaxed": 1.8}, {"member": "cell 2, site 80 (InGaZn2)", "r²SCAN": 0.84, "HSE06": 0.99, "DD-PBE0": 1.06, "HISS": 1.27, "HSE06, relaxed": 0.99}, {"member": "cell 4, site 70 (GaZn3)", "note": "Its defect led to a lower form of the cell.", "r²SCAN": 1.26, "HSE06": 1.33, "DD-PBE0": 1.37, "HISS": 1.47, "HSE06, relaxed": 1.34}, {"member": "cell 5, site 106 (GaZn3)", "r²SCAN": 1.33, "HSE06": 1.44, "DD-PBE0": 1.51, "HISS": 1.67, "HSE06, relaxed": 1.44}, {"member": "cell 6, site 96 (In3Zn)", "HSE06": 0.89, "DD-PBE0": 0.96, "HISS": 1.12, "HSE06, relaxed": 0.88}, {"member": "cell 7, site 91 (Zn4)", "r²SCAN": 1.26, "HSE06": 1.36, "DD-PBE0": 1.4, "HISS": 1.46, "HSE06, relaxed": 1.35}, {"member": "cell 8, site 103 (Ga2Zn)", "r²SCAN": 0.68, "HSE06": 0.77, "DD-PBE0": 0.82, "HISS": 0.98, "HSE06, relaxed": 0.77}], "agreement": {"margin": 0.05, "all methods": {"on_each_member's_sign": {"agree": 7, "disagree": 0}, "on_each_pair's_order": {"agree": 20, "disagree": 0, "too_close_to_tell": 1}}, "DD-PBE0 against HSE06": {"on_each_member's_sign": {"agree": 7, "disagree": 0}, "on_each_pair's_order": {"agree": 20, "disagree": 0, "too_close_to_tell": 1}, "mean_difference": 0.0614, "mean_absolute_difference_as_percent_of_the_mean_size": 5.0, "mean_absolute_difference_in_changes_between_members_as_percent_of_their_mean_size": 5.0}, "HISS against HSE06": {"on_each_member's_sign": {"agree": 7, "disagree": 0}, "on_each_pair's_order": {"agree": 20, "disagree": 0, "too_close_to_tell": 1}, "mean_difference": 0.214, "mean_absolute_difference_as_percent_of_the_mean_size": 17.5, "mean_absolute_difference_in_changes_between_members_as_percent_of_their_mean_size": 20.3}, "HSE06, relaxed against HSE06": {"on_each_member's_sign": {"agree": 7, "disagree": 0}, "on_each_pair's_order": {"agree": 20, "disagree": 0, "too_close_to_tell": 1}, "mean_difference": -0.00286, "mean_absolute_difference_as_percent_of_the_mean_size": 0.5, "mean_absolute_difference_in_changes_between_members_as_percent_of_their_mean_size": 2.0}, "r²SCAN against HSE06": {"on_each_member's_sign": {"agree": 5, "disagree": 0}, "on_each_pair's_order": {"agree": 9, "disagree": 0, "too_close_to_tell": 1}, "mean_difference": -0.104, "mean_absolute_difference_as_percent_of_the_mean_size": 8.8, "mean_absolute_difference_in_changes_between_members_as_percent_of_their_mean_size": 10.5}}}]}